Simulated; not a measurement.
{"formula": "LaRhAl4Si2", "space_group": "P4/mmm", "property": "electric field gradients and quadrupole couplings", "method": {"name": "r²SCAN", "program": "dft", "known_error": "In our tests on 74 crystals, 83 quadrupole couplings of various elements lay typically 10% from the measured ones, and within 25% four times in five, though small ones can be far off."}, "notes": ["The gradients are for atoms at rest. Vzz is the tensor's principal value of largest size. A coupling is the size of eQVzz/h, for the isotope's tabulated quadrupole moment Q (Stone, IAEA, INDC(NDS)-0833, 2021)."], "caution": "Some of these results are doubtful; see the notes after them.", "structure": {"cell": {"a": 4.247, "c": 8.045}, "sites": [["La", "1a", 0, 0, 0], ["Rh", "1b", 0, 0, 0.5], ["Al", "4i", 0, 0.5, 0.3339], ["Si", "2h", 0.5, 0.5, 0.144]], "relaxed_in": "r²SCAN", "starting_structure": "a calculated one, made by putting other elements into a structure from the Materials Project or the Crystallography Open Database and relaxing it with the learned potential PET-OMat"}, "values": {"sites": {"La": {"Vzz_1e21_V_per_m2": 4.98, "asymmetry": 0.0, "isotope": "139La", "quadrupole_coupling_size_MHz": 24.8, "highest_NQR_line_MHz": 5.31}, "Rh": {"Vzz_1e21_V_per_m2": 1.81, "asymmetry": 0.0}, "Al": {"Vzz_1e21_V_per_m2": 3.14, "asymmetry": 0.8, "Vzz_axis": "at right angles to c", "isotope": "27Al", "quadrupole_coupling_size_MHz": 11.1, "highest_NQR_line_MHz": 3.04}, "Si": {"Vzz_1e21_V_per_m2": 0.66, "asymmetry": 0.0}}}, "ground_state": {"method": "r²SCAN", "program": "dft", "energy_above_hull_meV_per_atom": 0, "magnetic_order": "none"}, "notes_on_the_results": {"notes": ["By Löwdin's projections, Al's p orbital along the axis of Vzz holds 0.56 electrons, and the two across it 0.75 each on average. These counts move charge from anions to cations, so they compare only between sites with like neighbours, and to about 0.03 electron. In our tests an imbalance of under 0.2 electron followed the gradient poorly.", "At La, Rh and Si, a coarser mesh of k-points may change the gradient by up to a quarter, or by 0.04 × 10²¹ V/m² where it is small.", "Where the asymmetry is near 1, Vzz's sign and axis say little."]}, "run_times": {"this_property": ["r²SCAN single point with electric field gradients (8 atoms, 2,744 k-points): 9 s on 16 vCPUs (AMD EPYC).", "r²SCAN single point with electric field gradients (8 atoms, 1,280 k-points): 18 s on 4 vCPUs (AMD EPYC).", "r²SCAN single point (8 atoms, 576 k-points): 16 s on 4 vCPUs (AMD EPYC).", "Together these used 4.7 vCPU-minutes."]}}